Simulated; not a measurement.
{"formula": "C4H9Br3FMnN", "space_group": "P2_1", "property": "electric field gradients and quadrupole couplings", "method": {"name": "r²SCAN+rVV10", "program": "dft", "known_error": "In our tests on 74 crystals, none a known magnet or with a U, 83 quadrupole couplings lay typically 10% from the measured ones, but small ones can be far off, and in four salts with nearly degenerate d orbitals Fe's Mössbauer splittings were mostly 1.6 to 3 times too large."}, "notes": ["The gradients are for atoms at rest. Vzz is the tensor's principal value of largest size. A coupling is the size of eQVzz/h, for the isotope's tabulated quadrupole moment Q (Stone, IAEA, INDC(NDS)-0833, 2021). A site's number counts its element's sites in the structure's order.", "The gradients are those of the magnetic state, whose order, uneven filling of the orbitals or slight distortion can give a site a gradient or an asymmetry that the structure's symmetry forbids. Where it makes a site's atoms differ, the largest is given. An NQR line leaves out the hyperfine field of that order, which would split it.", "Our tests had no ²H, and no ¹⁴N in a molecule. Where water or a CH₃, NH₃ or NH₄ group turns, a measured coupling is an average, and can be far smaller.", "The remaining notes are on the crystal's structure and ground state.", "Without a U, the gap in r²SCAN+rVV10 of a compound with moments on an open d shell can be several times too narrow.", "r²SCAN+rVV10 can choose the wrong magnetic order, or give one to a crystal that really has none."], "caution": "Some of these results are doubtful; see the notes after them.", "values": {"sites": {"N": {"Vzz_1e21_V_per_m2": 1.59, "asymmetry": 0.74, "isotope": "14N", "quadrupole_coupling_size_MHz": 0.788, "highest_NQR_line_MHz": 0.737}, "H1": {"Vzz_1e21_V_per_m2": 2.99, "asymmetry": 0.0, "isotope": "2H", "quadrupole_coupling_size_MHz": 0.206, "highest_NQR_line_MHz": 0.155}, "H2": {"Vzz_1e21_V_per_m2": 2.66, "asymmetry": 0.08, "isotope": "2H", "quadrupole_coupling_size_MHz": 0.184, "highest_NQR_line_MHz": 0.141}, "H3": {"Vzz_1e21_V_per_m2": 2.74, "asymmetry": 0.07, "isotope": "2H", "quadrupole_coupling_size_MHz": 0.189, "highest_NQR_line_MHz": 0.145}, "H4": {"Vzz_1e21_V_per_m2": 2.69, "asymmetry": 0.07, "isotope": "2H", "quadrupole_coupling_size_MHz": 0.186, "highest_NQR_line_MHz": 0.142}, "H5": {"Vzz_1e21_V_per_m2": 2.78, "asymmetry": 0.01, "isotope": "2H", "quadrupole_coupling_size_MHz": 0.192, "highest_NQR_line_MHz": 0.145}, "H6": {"Vzz_1e21_V_per_m2": 3.04, "asymmetry": 0.01, "isotope": "2H", "quadrupole_coupling_size_MHz": 0.21, "highest_NQR_line_MHz": 0.158}, "H7": {"Vzz_1e21_V_per_m2": 2.63, "asymmetry": 0.08, "isotope": "2H", "quadrupole_coupling_size_MHz": 0.182, "highest_NQR_line_MHz": 0.14}, "H8": {"Vzz_1e21_V_per_m2": 2.71, "asymmetry": 0.08, "isotope": "2H", "quadrupole_coupling_size_MHz": 0.188, "highest_NQR_line_MHz": 0.144}, "H9": {"Vzz_1e21_V_per_m2": 2.71, "asymmetry": 0.02, "isotope": "2H", "quadrupole_coupling_size_MHz": 0.187, "highest_NQR_line_MHz": 0.141}, "Mn": {"Vzz_1e21_V_per_m2": 0.87, "asymmetry": 0.7, "isotope": "55Mn", "quadrupole_coupling_size_MHz": 6.94, "highest_NQR_line_MHz": 1.93}, "C1": {"Vzz_1e21_V_per_m2": 4.57, "asymmetry": 0.23}, "C2": {"Vzz_1e21_V_per_m2": 4.26, "asymmetry": 0.18}, "C3": {"Vzz_1e21_V_per_m2": 5.4, "asymmetry": 0.27}, "C4": {"Vzz_1e21_V_per_m2": 1.05, "asymmetry": 0.95}, "Br1": {"Vzz_1e21_V_per_m2": -13.4, "asymmetry": 0.43, "Vzz_axis": "along c", "isotope": "79Br", "quadrupole_coupling_size_MHz": 100, "highest_NQR_line_MHz": 51.7}, "Br2": {"Vzz_1e21_V_per_m2": -12.8, "asymmetry": 0.3, "Vzz_axis": "at 89° to its shortest bond (to Mn)", "isotope": "79Br", "quadrupole_coupling_size_MHz": 95.5, "highest_NQR_line_MHz": 48.4}, "Br3": {"Vzz_1e21_V_per_m2": -12.2, "asymmetry": 0.35, "Vzz_axis": "at 84° to its shortest bond (to Mn)", "isotope": "79Br", "quadrupole_coupling_size_MHz": 90.7, "highest_NQR_line_MHz": 46.2}, "F": {"Vzz_1e21_V_per_m2": 28.2, "asymmetry": 0.0}}}, "structure": {"cell": {"a": 7.779, "b": 6.657, "c": 9.37, "beta": 111.02}, "sites": [["N", "2a", 0.1187, -0.0042, 0.2276], ["H", "2a", 0.0028, 0.4204, 0.8261], ["H", "2a", 0.0558, 0.7314, 0.7584], ["H", "2a", 0.1029, 0.2982, 0.1517], ["H", "2a", 0.1456, 0.7772, 0.4019], ["H", "2a", 0.1848, 0.3992, 0.4527], ["H", "2a", 0.1963, 0.9784, 0.16], ["H", "2a", 0.3317, 0.0665, 0.6043], ["H", "2a", 0.3573, 0.869, 0.3922], ["H", "2a", 0.3607, 0.2881, 0.3983], ["Mn", "2a", 0.5007, 0.864, 0.9979], ["C", "2a", 0.0851, 0.2166, 0.2457], ["C", "2a", 0.2188, 0.909, 0.3852], ["C", "2a", 0.2212, 0.0788, 0.493], ["C", "2a", 0.2234, 0.2671, 0.4029], ["Br", "2a", 0.2094, 0.1221, 0.8889], ["Br", "2a", 0.3172, 0.6161, 0.1155], ["Br", "2a", 0.4025, 0.6125, 0.7565], ["F", "2a", 0.0533, 0.0737, 0.5176]], "relaxed_in": "r²SCAN+rVV10", "starting_structure": "a calculated one from the Open Quantum Materials Database"}, "ground_state": {"method": "r²SCAN+rVV10", "program": "dft", "energy_above_hull_meV_per_atom": 99, "magnetic_order": "antiferromagnetic"}, "notes_on_the_results": {"notes": ["By Löwdin's projections, Br1's p orbital along the axis of Vzz holds 1.94 electrons, and the two across it 1.84 each on average; Br2's p orbital along the axis of Vzz holds 1.95 electrons, and the two across it 1.84 each on average; Br3's p orbital along the axis of Vzz holds 1.94 electrons, and the two across it 1.85 each on average. These counts move charge from anions to cations, so they compare only between sites with like neighbours, and to about 0.03 electron. In our tests an imbalance of under 0.2 electron followed the gradient poorly.", "Where the asymmetry is near 1, Vzz's sign and axis say little."]}, "run_times": {"this_property": ["r²SCAN+rVV10 single point with electric field gradients (38 atoms, 100 k-points, spin-polarised): 2.5 min on 16 vCPUs (Intel Xeon).", "r²SCAN+rVV10 single point (38 atoms, 100 k-points, spin-polarised): 84 s on 16 vCPUs (AMD EPYC).", "Together these used 62 vCPU-minutes."]}}